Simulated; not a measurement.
{"formula": "Ca3Fe4Mo6O24", "space_group": "P-1", "property": "orbital make-up of the electronic states", "method": {"name": "r²SCAN+U (U = 2.5 eV on Fe and 2.7 eV on Mo), with Löwdin's projections of the states", "program": "our DFT code", "known_error": "In our tests on eleven compounds of Cr to Ni, VASP's U, which acts on other orbitals than our DFT code's, gave the d states 1 to 9 points more of the valence edge, in one made the lowest empty state another band's, and moved the d states' centre up by up to 0.4 eV and the anion's p down by up to 0.6 in the five where those were compared, while another choice of orbitals often changes a share by 10 to 60% of itself."}, "notes": ["Our DFT code projects the states on free atoms' orbitals, made orthogonal by Löwdin's method, and our own script averages over energy, so counts and shares are approximate.", "A shell's centre is the mean energy of the middle 80% of its filled states, over all its element's atoms, and its marks are the means around their 10% and 90% points. Its count includes its share of the bonds, so a formally empty shell has one too.", "What a shell has below the lowest energy that is counted, as in the 2s bands of N, O and F, is left out, so its count can be short.", "Energies are from the valence-band top, and states are counted down to −12 eV. A shell may have gaps between its marks, so its centre is a mean and needn't be a level. Weight in a distant band can pull a mark far out, and the centre too.", "The U lowers the filled states of the shell that it acts on and raises the empty ones, so these figures depend on its size.", "The shares of the highest filled and the lowest empty state are means over any states that are degenerate with them. Those within 0.3 eV can differ, since a flatter band nearby can outweigh that state.", "The rest of the states lies in shells that aren't named, such as most elements' outer s, or in no orbital, as between the atoms. Most metals' empty p shells aren't projected on, so their neighbours' counts and shares take in part of that weight.", "The empty d shell of Ca is projected on for the shares, and not for the counts.", "The d shell of Ca is wide enough to take in part of the neighbours' states, so its weight in the filled states can be too high.", "The remaining notes are on the crystal's structure and ground state.", "The gap in r²SCAN+U may be too narrow, but a U on Mo or W can also open a gap in a crystal that is really a metal.", "r²SCAN+U can choose the wrong magnetic order, or give one to a crystal that really has none."], "caution": "The crystal's structure or ground state is in some doubt; see the notes after the results.", "values": {"filled_shells": {"Fe 3d": {"electrons_per_atom": 6.1, "centre_eV": -3.83, "lower_mark_eV": -6.7, "upper_mark_eV": -0.8}, "Mo 4d": {"electrons_per_atom": 3.5, "centre_eV": -6.13, "lower_mark_eV": -7.2, "upper_mark_eV": -3.1}, "O 2p": {"electrons_per_atom": 4.9, "centre_eV": -4.74, "lower_mark_eV": -6.9, "upper_mark_eV": -2.9}}, "shares_within_0.3_eV_of_the_valence_band_top_percent": {"Mo 4d": 34, "O 2p": 32, "Fe 3d": 30, "Ca 3d": 1, "the rest": 3}, "shares_within_0.3_eV_of_the_conduction_band_bottom_percent": {"Mo 4d": 55, "O 2p": 30, "Fe 3d": 5, "Ca 3d": 2, "the rest": 7}, "shares_of_the_highest_filled_state_percent": {"O 2p": 47, "Mo 4d": 46, "Fe 3d": 2, "Ca 3d": 1, "the rest": 4}, "shares_of_the_lowest_empty_state_percent": {"Mo 4d": 56, "O 2p": 29, "Ca 3d": 3, "Fe 3d": 1, "the rest": 11}, "other_spins_edge_below_the_valence_band_top_eV": 1.44, "other_spins_edge_above_the_conduction_band_bottom_eV": 0.01, "top_and_bottom_have_opposite_spins": true}, "structure": {"cell": {"a": 7.122, "b": 8.558, "c": 10.458, "alpha": 105.37, "beta": 105.18, "gamma": 106.98}, "sites": [["Ca", "1a", 0, 0, 0], ["Ca", "2i", 0.3322, 0.82, 0.3056], ["Fe", "2i", 0.0268, 0.6989, 0.5067], ["Fe", "2i", 0.3896, 0.4641, 0.1048], ["Mo", "2i", 0.1077, 0.594, 0.8264], ["Mo", "2i", 0.1733, 0.1549, 0.7619], ["Mo", "2i", 0.3739, 0.236, 0.363], ["O", "2i", -0.0029, 0.2552, 0.6717], ["O", "2i", 0.0875, 0.5762, 0.6473], ["O", "2i", 0.1383, 0.5231, 0.1643], ["O", "2i", 0.1585, 0.813, 0.919], ["O", "2i", 0.1364, 0.9489, 0.6442], ["O", "2i", 0.2149, 0.2196, 0.9536], ["O", "2i", 0.1769, 0.0208, 0.2416], ["O", "2i", 0.2707, 0.3497, 0.4711], ["O", "2i", 0.3178, 0.5467, 0.9204], ["O", "2i", 0.4245, 0.8168, 0.535], ["O", "2i", 0.4471, 0.3454, 0.2549], ["O", "2i", 0.4451, 0.2823, 0.7729]], "relaxed_in": "r²SCAN+U (U = 2.5 eV on Fe and 2.7 eV on Mo)", "starting_structure": "a calculated one from the Materials Project"}, "ground_state": {"method": "r²SCAN+U", "program": "our DFT code", "energy_above_hull_meV_per_atom": 121, "magnetic_order": "ferrimagnetic", "kind_of_order_is_decided_in_this_method": false}, "notes_on_the_results": {"notes": ["The remaining notes are on the crystal's structure and ground state.", "The crystal's relaxation moved far from the starting structure.", "Started from a learned potential's guess instead, DFT relaxes the crystal into another form, with space group P-1 and 14.98 Å³ per atom, which is 3 meV per atom lower.", "The magnetic order is undecided, since the lowest states are too close to rank with confidence.", "The gap depends on the order: in r²SCAN+U and on the same k-points, another state, with opposed spins and no net moment, has a gap that is 0.06 eV wider.", "The electrons with a U may settle in several states, and this is the lowest that a search found in this cell."]}, "run_times": {"this_property": ["Our DFT code, r²SCAN+U single point with density of states, 2 runs (37 atoms, 48 k-points, 432-point k-mesh for the density of states, spin-polarised): 13 min each on 16 vCPUs (Intel Xeon).", "Of these, the runs added for the analysis of the shells (methods run: r²SCAN+U) used 3.3 vCPU-hours.", "Of these, the runs added for the analysis of the band edges (methods run: r²SCAN+U) used 3.4 vCPU-hours.", "A calculation may also rest on runs that weren't added for it."]}}